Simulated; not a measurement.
{"formula": "SrZnOTe", "space_group": "Pnma", "property": "refractive index and optical absorption", "method": {"name": "r²SCAN by independent particles, moved to HSE06's gap, without excitons, local fields, phonons or spin–orbit coupling", "program": "dft", "known_error": "In our tests on 54 crystals with direct gaps over 1.2 eV, it missed the refractive index measured below the gap by 3% on average, while Abbe numbers were about a quarter too high, and absorption near the edge was often only half the measured."}, "notes": ["If p, d or f levels of Te form a band edge, spin–orbit coupling mixes them, which can shrink the spread between polarisations.", "The onsets share the error of HSE06's gap. In our tests on 150 semiconductors to which it gave 1 to 4 eV, HSE06 missed the measured gap by 0.3 eV on average, and was up to about 1 eV too narrow in ionic ones.", "The remaining notes are on the crystal's structure and ground state.", "The gap of an oxide of Zn, Cd, In or tetravalent Sn in r²SCAN is often half the real one.", "With spin–orbit coupling a gap in r²SCAN is usually too narrow, so it needn't be nearer the real one than the gap without."], "caution": "Some of these results are doubtful; see the notes after them.", "structure": {"cell": {"a": 6.432, "b": 4.286, "c": 13.772}, "sites": [["Sr", "4c", 0.2323, 0.25, 0.1108], ["Zn", "4c", 0.1388, 0.25, 0.802], ["O", "4c", 0.3312, 0.25, 0.6924], ["Te", "4c", 0.2353, 0.25, 0.4075]], "relaxed_in": "r²SCAN", "starting_structure": "a calculated one from the Open Quantum Materials Database"}, "values": {"refractive_index_at_long_wavelengths": 2.29, "electronic_permittivity": 5.24, "refractive_index_at_589_nm": 2.43, "refractive_index_at_589_nm_by_polarisation": {"along a": 2.36, "along b": 2.56, "along c": 2.36}, "birefringence_at_long_wavelengths": 0.162, "birefringence_at_589_nm": 0.206, "abbe_number": 12, "onset_of_direct_absorption_at_1_per_μm_eV": 2.92, "onset_above_band_gap_eV": 0.1, "onset_of_direct_absorption_at_10_per_μm_eV": 3.86, "direct_absorption_at_589_nm_per_μm": 0, "efficiency_of_an_ideal_solar_cell_0.5_μm_thick_by_direct_absorption_percent": 5.3}, "ground_state": {"method": "r²SCAN", "program": "dft", "energy_above_hull_meV_per_atom": 47, "magnetic_order": "none"}, "notes_on_the_results": {"notes": ["Every transition is moved up by 0.42 eV, which makes the least direct gap 2.83 eV, as in HSE06. That is also its band gap.", "The transition across r²SCAN's least direct gap, at Γ, is allowed: its Kane energy 2|p|²/m is 3.79 eV, as a mean over polarisations (0.00 along a, 11 along b and 0.00 along c).", "Some polarisation reaches 1 per μm at 2.84 eV, and at 3.40 eV all of them do, a spread of 0.56 eV. By axis, it is first reached at 3.40 eV along a, 2.84 eV along b and 3.13 eV along c.", "Up to 10 eV, the mean ε₂, smoothed by 0.1 eV, has peaks of 8.2 at 4.7 eV and 7.6 at 6.2 eV.", "Sunlight (AM1.5G) offers 2.9 mA/cm² above the band gap of 2.83 eV, of which a film 500 nm thick on a mirror, with no reflection at its front, absorbs 2.3. With only the radiative loss of a perfect absorber with that gap, a film's efficiency would be 5.3%.", "Spin–orbit coupling, which is left out, narrows the least direct gap by 0.14 eV, and may move the onsets by as much. The Abbe number would be lower, with the edge so near to blue light.", "The remaining notes are on the crystal's structure and ground state.", "Another structure of this formula, one from OQMD in space group P6_3mc, lies 34 meV per atom below the crystal."]}, "run_times": {"this_property": ["HSE06 single point with band energies (16 atoms, 24 k-points, bands at 3 k-points): 22 s on 16 vCPUs (AMD EPYC).", "r²SCAN single point with independent-particle optics (16 atoms, 48 k-points, 24-point k-mesh for the optics, 179 bands, k·p interpolation between the k-points): 80 s on 4 vCPUs (AMD EPYC).", "r²SCAN single point with independent-particle optics (16 atoms, 48 k-points, 1 k-point for the optics, 48 empty bands): 24 s on 4 vCPUs (AMD EPYC).", "Together these used 13 vCPU-minutes."]}}